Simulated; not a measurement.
{"formula": "Sr5Pd2Ag2", "space_group": "Cmce", "property": "Bader charges", "method": {"name": "r²SCAN, with Bader's analysis of the density", "program": "our DFT code", "known_error": "In our tests on over 100 crystals, our DFT code's and VASP's mean charges of an element differed by 0.01 e in the median, and by about 0.3 e at most, in perchlorates, where our DFT code's match a calculation with all the electrons."}, "notes": ["Sites are numbered by element in the order of the structure's list, and are given only where an element's atoms differ by 0.05 e or more.", "A Bader charge is not an oxidation state: in a salt it's usually smaller, and in an alloy it also counts how the atoms share the space.", "Our own script averages the atoms' charges, and gives any maximum of the density on a bond between two like atoms of a non-metal or metalloid to those atoms.", "Electrons between the atoms, as in an electride, count as an atom's unless the density has a maximum there."], "values": {"mean_charges_e": {"Sr": 1.26, "Pd": -1.7, "Ag": -1.46}, "charges_of_unlike_sites_e": {"Sr1": 1.2, "Sr2": 1.28}, "mean_basin_volumes_Å3": {"Sr": 22.4, "Pd": 38.7, "Ag": 45.8}}, "structure": {"cell": {"a": 16.375, "b": 8.293, "c": 8.278}, "sites": [["Sr", "4a", 0, 0, 0], ["Sr", "16g", 0.1313, 0.1706, 0.333], ["Pd", "8f", 0, 0.1197, 0.6202], ["Ag", "8d", 0.205, 0, 0]], "relaxed_in": "r²SCAN", "starting_structure": "a calculated one from the Alexandria database"}, "ground_state": {"method": "r²SCAN", "program": "our DFT code", "energy_above_hull_meV_per_atom": 45, "magnetic_order": "none"}, "run_times": {"this_property": ["Our DFT code, r²SCAN single point with Bader charges (18 atoms, 144 k-points): 29 s on 16 vCPUs (Intel Xeon)."]}}